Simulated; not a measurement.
{"formula": "Sr2Rh3Ir", "space_group": "R-3m", "property": "surface energy and work function", "of": {"face": "(0 0 0 1)", "termination": "half a plane of Ir, with Sr at 0.54 Å beneath it as cut"}, "method": {"name": "r²SCAN on a slab", "program": "dft", "known_error": "In our r²SCAN tests on four faces of Fe and Ni, work functions were 0.25 to 1.0 eV too low, and Fe's mean surface energy matched measurement; other magnets' are untested."}, "notes": ["The slab was started in the crystal's magnetic order, and no other was tried at the face.", "The surface stress is rough: in our test on one face of a metal, it went from 0.8 to 1.9 N/m with the mesh and the thickness.", "The moments are sizes, for each element's outermost atoms, however deep those lie. Each is within a sphere whose radius is about 0.4 of its atom's shortest bond, so a change in that bond at the face changes the value by that alone.", "The cut leaves half of one plane on each side, and a face that ends in a whole plane can have very different values.", "The cut breaks 23.0 Sr–Rh (3.15 Å), 11.5 Rh–Ir (2.70 Å), 11.5 Sr–Ir (3.22 Å) and 11.5 Sr–Sr (3.35 Å) bonds per nm², for the two new faces together.", "The slab is bare and stoichiometric. A learned potential (PET-OMat) chose its cut and starting positions, from which r²SCAN relaxed it. A reconstruction may have been missed, and no other thickness was tried.", "The values leave out spin–orbit coupling.", "The remaining notes are on the crystal's structure and ground state.", "The magnetic orders were compared without spin–orbit coupling, which is strong on Ir, and can change which is lowest."], "caution": "The crystal's structure or ground state is in some doubt; see the notes after the results.", "structure": {"cell": {"a": 5.49, "c": 13.092}, "sites": [["Sr", "6c", 0, 0, 0.3744], ["Rh", "9d", 0.5, 0, 0.5], ["Ir", "3a", 0, 0, 0]], "relaxed_in": "r²SCAN", "starting_structure": "a calculated one from the Alexandria database", "slab": {"atoms": 36, "thickness_A": 13.1, "surface_cell": {"a": 5.49, "b": 9.51, "gamma": 90.0}}}, "values": {"surface_energy_J_per_m2": 1.31, "work_function_eV": 2.36, "tensile_surface_stress_averaged_over_directions_N_per_m": 1.8, "outer_atoms_move_out_from_slab_middle_A": {"Ir": -0.37}, "moment_within_spheres_of_topmost_atoms_μB": {"Ir": 0.88}, "their_moment_within_spheres_in_the_crystal_μB": {"Ir": 0.34}}, "ground_state": {"method": "r²SCAN", "program": "dft", "energy_above_hull_meV_per_atom": 7, "magnetic_order": "ferromagnetic", "kind_of_order_is_decided_in_this_method": false}, "notes_on_the_results": {"notes": ["Another cut of this face gives 1.37 J/m², as the mean of its two sides.", "The remaining notes are on the crystal's structure and ground state.", "The magnetic order is undecided, since the lowest states are too close to rank with confidence. DFT often gives a metal weak moments that the real one lacks, so this one's may not be real.", "Spin–orbit coupling takes the ground state's largest spin moment from 0.35 to 0.24 μB."]}, "run_times": {"this_property": ["The learned potential PET-OMat, first guess at the structure, which DFT may not use (6 atoms): 12 s on 4 vCPUs (AMD EPYC).", "The learned potential PET-OMat, screening and relaxations of candidate slabs, 3 runs (at most 96 atoms): from 32 s (1 face) to 2.2 min (12 faces) on 16 vCPUs, summing to 3.7 min.", "r²SCAN relaxation in a fixed cell, 9 runs (spin-polarised, cell with vacuum): from 75 s (18 atoms, 49 k-points, 4 steps) to 9.9 min (36 atoms, 28 k-points, 10 steps) on 16 vCPUs (Intel Xeon), summing to 39 min.", "r²SCAN single point, 14 runs: from 20 s (6 atoms, 1,500 k-points, spin-polarised) to 5.0 min (36 atoms, 60 k-points, spin-polarised, cell with vacuum) on 16 vCPUs, summing to 36 min.", "r²SCAN single point (6 atoms, 1,870 k-points): 2.2 min on 4 vCPUs (Intel Xeon).", "Together these used 21 vCPU-hours.", "These runs were for 7 cuts of its faces together."]}}